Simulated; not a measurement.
{"formula": "SrCaTi2O6", "space_group": "Pmc2_1", "property": "Seebeck coefficient against doping and temperature", "of": {"carriers": "holes"}, "method": {"name": "Boltzmann equation at a constant relaxation time, on HSE06's bands with spin–orbit coupling, as our own script fitted them to its levels and r²SCAN's", "program": "The DFT code and BoltzTraP2 26.3.1", "known_error": "In our only tests with gaps over 1 eV in r²SCAN, on three oxides and TiCoSb, whose gaps reach 2.2 eV, it fell short of all 14 measured coefficients, typically by a third."}, "notes": ["BoltzTraP2 interpolated the bands from 241 k-points that symmetry leaves distinct, and misses further points near the edges by about 1 meV.", "Each mass is that of one parabolic band with as many holes and the same conductivity or Seebeck coefficient.", "The values without an axis are for grains of all orientations side by side.", "While one sign of carrier conducts, the coefficient depends on how the relaxation time changes with energy, and not on its length. The second set of values has scattering in proportion to the density of states, which in doped crystals missed measurements by more, nearly always falling short, and sometimes had the wrong sign.", "Doping only moves the Fermi level in the static crystal's bands, which is crude at 10²¹ per cm³. Phonon drag and polarons are left out, and whether the crystal can be so doped or so heated isn't calculated.", "The remaining notes are on the crystal's structure and ground state.", "The gap in r²SCAN is typically 20 to 30% too narrow, by our tests."], "caution": "Some of these results are doubtful; see the notes after them.", "values": {"net_doping_per_cm3": [1e+18, 1e+19, 1e+20, 1e+21], "seebeck_coefficient_microvolt_per_K": {"300 K": [752, 554, 357, 174], "600 K": [835, 637, 439, 244], "900 K": [872, 674, 475, 278]}, "seebeck_coefficient_with_scattering_by_density_of_states_microvolt_per_K": {"300 K": [682, 484, 290, 126], "600 K": [792, 594, 397, 210], "900 K": [842, 644, 446, 251]}, "seebeck_coefficient_by_axis_microvolt_per_K": {"a": {"300 K": [744, 546, 350, 168], "600 K": [829, 630, 432, 238], "900 K": [866, 668, 469, 272]}, "b": {"300 K": [750, 552, 355, 172], "600 K": [833, 635, 437, 242], "900 K": [870, 671, 473, 275]}, "c": {"300 K": [765, 567, 370, 185], "600 K": [847, 648, 450, 254], "900 K": [882, 684, 485, 287]}}, "conductivity_over_relaxation_time_1e18_per_ohm_m_s": {"300 K": [0.01, 0.1, 1.0, 10], "600 K": [0.0096, 0.096, 0.96, 9.4], "900 K": [0.0088, 0.088, 0.88, 8.7]}, "conductivity_over_relaxation_time_by_axis_1e18_per_ohm_m_s": {"a": {"300 K": [0.013, 0.13, 1.2, 12], "600 K": [0.011, 0.11, 1.1, 11], "900 K": [0.0098, 0.098, 0.98, 9.6]}, "b": {"300 K": [0.01, 0.1, 1.0, 9.9], "600 K": [0.0093, 0.093, 0.93, 9.1], "900 K": [0.0085, 0.085, 0.85, 8.3]}, "c": {"300 K": [0.0084, 0.084, 0.84, 8.6], "600 K": [0.0086, 0.086, 0.86, 8.6], "900 K": [0.0083, 0.083, 0.83, 8.2]}}, "fermi_level_below_the_valence_band_top_eV": {"300 K": [-0.16, -0.1, -0.04, 0.04], "600 K": [-0.37, -0.26, -0.13, -0.01], "900 K": [-0.61, -0.43, -0.25, -0.06]}, "conductivity_mass_in_electron_masses": {"300 K": [2.7, 2.7, 2.7, 2.8], "600 K": [2.9, 2.9, 2.9, 3.0], "900 K": [3.2, 3.2, 3.2, 3.2]}, "seebeck_mass_in_electron_masses": {"300 K": [7.4, 7.4, 7.4, 7.6], "600 K": [7.1, 7.1, 7.1, 7.0], "900 K": [6.2, 6.3, 6.2, 6.1]}, "highest_power_factor_over_relaxation_time_1e10_W_per_m_K2_s": {"300 K": 31, "600 K": 56, "900 K": 67}, "doping_at_that_power_factor_per_cm3": {"300 K": 1e+21, "600 K": 1e+21, "900 K": 1e+21}, "seebeck_coefficient_at_that_power_factor_microvolt_per_K": {"300 K": 174, "600 K": 244, "900 K": 278}, "gap_of_these_bands_eV": 3.87}, "structure": {"cell": {"a": 7.712, "b": 5.474, "c": 5.499}, "sites": [["Sr", "2a", 0, 0.2512, 0], ["Ca", "2b", 0.5, 0.2449, 0.0496], ["Ti", "4c", 0.255, 0.2541, 0.5239], ["O", "2a", 0, 0.2049, 0.5101], ["O", "2b", 0.5, 0.3168, 0.4894], ["O", "4c", 0.2286, 0.4738, 0.2286], ["O", "4c", 0.287, 0.0289, 0.783]], "relaxed_in": "r²SCAN", "starting_structure": "a calculated one from the Alexandria database"}, "ground_state": {"method": "r²SCAN", "program": "dft", "energy_above_hull_meV_per_atom": 13, "magnetic_order": "none"}, "notes_on_the_results": {"notes": ["The bands are r²SCAN's, corrected by a fit to HSE06's own levels at 38 k-points. Near the edges the fit misses a point that is left out of it by about 3 meV, on average.", "The bands have a gap of 3.87 eV, against a gap of 2.75 eV in r²SCAN with spin–orbit coupling.", "Within 0.3 eV of their top, the valence bands have maxima at the zone-boundary point k = (0, 0.5, 0.5) (one valley, shared by 2 bands), at Γ (one valley, shared by 2 bands, 0.04 eV lower), at Γ (one valley, 0.10 eV lower), at Γ (one valley, 0.15 eV lower) and further off at other points. Here k is in the reciprocal axes of the conventional cell. Valleys with a barrier of under 15 meV between them count as one.", "The highest power factor is sought among the dopings of 10¹⁷ to 10²¹ per cm³ that give the coefficient the carriers' own sign, and leave the Fermi level within 0.5 eV of the gap. At 300, 600 and 900 K it is still rising at one of those limits."]}, "run_times": {"this_property": ["r²SCAN+SOC single point with band energies, 8 runs (20 atoms, 36 k-points): from 13 s (bands at 9 k-points) to 57 s (bands at 66 k-points) on 16 vCPUs (AMD EPYC), summing to 4.5 min.", "Gaussian-process model of a hybrid's correction to the bands, 3 runs: 1 to 3 s each on 4 vCPUs (AMD EPYC), summing to 7 s.", "HSE06+SOC single point with band energies, 4 runs (20 atoms, 3×3×3 k-mesh, light settings): from 75 s to 88 s (both of those: bands at 6 k-points) on 32 vCPUs (AMD EPYC), summing to 5.6 min.", "BoltzTraP2, band interpolation and Boltzmann transport (20 atoms, 38 bands, 241 irreducible k-points): 10 s on 4 vCPUs (AMD EPYC).", "BoltzTraP2, band interpolation and search for valleys (20 atoms, 38 bands, 241 irreducible k-points): 4 s on 4 vCPUs (AMD EPYC).", "Together these used 4.2 vCPU-hours."]}}